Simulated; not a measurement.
{"formula": "LiMnCl3", "space_group": "R-3", "property": "refractive index and optical absorption", "method": {"name": "r²SCAN+U by independent particles, moved to HSE06's gap, without excitons, local fields, phonons or spin–orbit coupling", "program": "dft", "known_error": "We have no test on magnets, and in our tests on 54 other crystals with direct gaps over 1.2 eV, it missed the refractive index measured below the gap by 3% on average."}, "notes": ["In a magnet one shift for all transitions is crude, and those within an ion's own shell, which colour many such crystals, are missing.", "The onsets share the error of HSE06's gap. We have no test on such salts of divalent manganese, and in our tests on ten ionic halides without moments, to which it gave 4 to 6 eV, HSE06 was 1.1 to 2.6 eV narrower than the measured band gap.", "The remaining notes are on the crystal's structure and ground state.", "In our tests on five chlorides and bromides, the gap in r²SCAN with a U was up to 1.5 eV too narrow.", "r²SCAN+U can choose the wrong magnetic order, or give one to a crystal that really has none."], "values": {"refractive_index_at_long_wavelengths": 1.77, "electronic_permittivity": 3.13, "refractive_index_at_589_nm": 1.8, "refractive_index_at_589_nm_by_polarisation": {"across c": 1.8, "along c": 1.79}, "birefringence_at_long_wavelengths": 0.007, "birefringence_at_589_nm": 0.007, "abbe_number": 43, "onset_of_direct_absorption_at_1_per_μm_eV": 5.53, "onset_above_band_gap_eV": 0.31, "onset_of_direct_absorption_at_10_per_μm_eV": 6.44, "direct_absorption_at_589_nm_per_μm": 0, "efficiency_of_an_ideal_solar_cell_0.5_μm_thick_by_direct_absorption_percent": 0.0}, "structure": {"cell": {"a": 6.389, "c": 17.578}, "sites": [["Li", "6c", 0, 0, 0.147], ["Mn", "6c", 0, 0, 0.3433], ["Cl", "18f", 0.0063, 0.3172, 0.2507]], "relaxed_in": "r²SCAN+U (U = 1.7 eV on Mn)", "starting_structure": "a calculated one, made by putting other elements into a structure from the Materials Project or the Crystallography Open Database and relaxing it with the learned potential PET-OMat"}, "ground_state": {"method": "r²SCAN+U", "program": "dft", "energy_above_hull_meV_per_atom": 13, "magnetic_order": "antiferromagnetic"}, "notes_on_the_results": {"notes": ["Every transition is moved up by 0.82 eV, which makes the least direct gap 5.29 eV, as in HSE06. The band gap in HSE06 is 5.22 eV, and without phonons nothing is absorbed between the two.", "The transition across r²SCAN+U's least direct gap is forbidden or nearly so: its Kane energy 2|p|²/m is under 0.01 eV. The first transition at that point whose mean Kane energy is 1 eV or more lies 2.79 eV higher.", "The polarisations' onsets lie close together: their spread, from where one reaches 1 per μm to where all do, is 0.04 eV.", "Up to 12 eV, the mean ε₂, smoothed by 0.1 eV, has peaks of 2.7 at 7.4 eV, 4.0 at 8.4 eV and 4.5 at 10.7 eV."]}, "run_times": {"this_property": ["HSE06 single point with band energies (20 atoms, 16 k-points, bands at 5 k-points, spin-polarised): 94 s on 16 vCPUs (Intel Xeon).", "r²SCAN+U single point with independent-particle optics (20 atoms, 108 k-points, 177 bands, k·p interpolation between the k-points, spin-polarised): 62 s on 16 vCPUs (Intel Xeon).", "r²SCAN+U single point with independent-particle optics (20 atoms, 108 k-points, 1 k-point for the optics, 62 empty bands, spin-polarised): 25 s on 16 vCPUs (Intel Xeon).", "Together these used 48 vCPU-minutes."]}}